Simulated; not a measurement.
{"formula": "BaLa8Ir4", "space_group": "C2/m", "property": "magnetic moments under pressure", "method": {"name": "r²SCAN, from cells of slightly less and more volume with the shape and atoms relaxed, at 0 K", "program": "dft", "known_error": "In our tests of r²SCAN on three strongly magnetic metals, the net moment's fall with pressure was within 12% of the measured one in two of them, but three times too small in YFe₂, and in 29 crystals whose d ln m/d ln V was 1 or more, another meta-GGA found no magnetic order in half, and typically differed by a factor of two in the rest."}, "notes": ["The values leave out spin–orbit coupling."], "caution": "Some of these results are doubtful; see the notes after them.", "values": {"log_moment_slope_with_log_volume": null, "hydrostatic_bulk_modulus_GPa": 30.3}, "structure": {"cell": {"a": 20.757, "b": 4.307, "c": 14.142, "beta": 132.17}, "sites": [["Ba", "2a", 0, 0, 0], ["La", "4i", 0.043, 0, 0.728], ["La", "4i", 0.2889, 0, 0.9324], ["La", "4i", 0.3343, 0, 0.6487], ["La", "4i", 0.358, 0, 0.4034], ["Ir", "4i", 0.1455, 0, 0.4646], ["Ir", "4i", 0.3353, 0, 0.1785]], "relaxed_in": "r²SCAN", "starting_structure": "a calculated one from the Alexandria database"}, "ground_state": {"method": "r²SCAN", "program": "dft", "energy_above_hull_meV_per_atom": 6, "magnetic_order": "ferromagnetic", "kind_of_order_is_decided_in_this_method": false}, "notes_on_the_results": {"notes": ["With 2% less and more volume (steps of 0.02 in ln V), and the shape and atoms relaxed, in the same magnetic order, the pressure changes by +0.63 and −0.58 GPa, which is a bulk modulus of 30.3 GPa. Each 1% of volume changes a by 0.40%, b by 0.18% and c by 0.71%, and the angles too.", "The integral of the spin density's size, which is 0.09 μB per atom, changes by +6.69% when squeezed and by −3.55% when stretched. Those make no single slope, as where the spin state changes. The squeezed side alone gives a d ln m/d ln V of −3.35 and the stretched side −1.78, and neither counts as a result.", "The remaining notes are on the crystal's structure and ground state.", "The magnetic order is undecided, since the lowest states are too close to rank with confidence. DFT often gives a metal weak moments that the real one lacks, so this one's may not be real."]}, "run_times": {"this_property": ["r²SCAN relaxation in a fixed cell, 9 runs (13 atoms, 192 k-points, spin-polarised): from 3.4 min (3 steps) to 9.2 min (4 steps) on 16 vCPUs, summing to 47 min."]}}